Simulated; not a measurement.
{"material": "amorphous Ti₆₈Nb₃₂ oxide", "family": "optical oxide films and glasses", "design": {"base": "Ti", "second": "Nb", "second_percent": 32, "third": null, "third_percent": 0, "fourth": null, "fourth_percent": 0}, "nominal_atomic_percent": {"Nb": 10.13, "O": 68.35, "Ti": 21.52}, "method": "One cell of this glass, which learned potentials quenched from the melt and DFT then relaxed. One cell's values scatter about the glass's. Springs kept the hot anions from pairing. So fast a quench leaves more disorder than a real glass has, and the composition may really crystallise or unmix. VASP then calculated the cells in r²SCAN+rVV10 at one k-point, without spin. A cell counts as relaxed if no force is over 0.15 eV/Å. A learned potential proposes how the ions follow a strain or a field, and directions in which it slides are pinned. That can leave one cell's modulus a fifth too high. The moduli are Voigt's averages, an upper bound. Neighbours are counted within 1.32 times the cation's usual distance to its three nearest anions, and their means are over the cations. The mean bond length averages each kind of bond's median. The formation energy is from the elements' crystals and molecules, whose runs had their own cutoff and k-meshes, with no correction. The electrons' responses are plain r²SCAN's. The spectrum is of independent electrons on a finer mesh, with the empty bands raised by HSE06's shift. Tauc's line is fitted where α is 30,000 to 200,000 per cm, and no gap is given where it ends well below the cells' lowest transitions. The index is at 633 nm, from ε∞ in a finite field, with that spectrum's dispersion.", "check_against_measurements": {"summary": "Against measurements on dense films and bulk glasses of oxides and oxynitrides, this method's mean error, and its root-mean-square error in a change, were: density 1% low and 5% (45 cases); Young's modulus 18% low and 21% (29 cases); index 1% high and 3% (34 cases); dielectric constant κ 3% low and 37% (76 cases); Tauc gap 13% low and 23% (31 cases, and 1 with no value). Over amorphous materials of all sorts, they were 1% high and 2% for 50 bond lengths, and 1% high and 13% for 53 coordination numbers. No formation energy or thermal conductivity was compared.", "properties": {"density": {"bar": "met", "least_change_taken_as_resolved": "12%"}, "Young's modulus": {"bar": "missed, with an error in a change of 21% (23% among films), against a bar of 11% and 64% for predicting no change", "least_change_taken_as_resolved": "26%"}, "refractive index": {"bar": "missed, with an error in a change of 4.1% among films, against a bar of 3.5% and 19% for predicting no change", "least_change_taken_as_resolved": "7%"}, "dielectric constant κ": {"bar": "missed, with an error in a change of 37% (45% among films), against a bar of 15% and 90% for predicting no change", "least_change_taken_as_resolved": "57%"}, "Tauc gap": {"bar": "missed, with an error in a change of 23%, against a bar of 9% and 39% for predicting no change", "least_change_taken_as_resolved": "26%"}, "mean bond length": {"bar": "missed, with an error in a change of 2.7% among films, against a bar of 2% and 22% for predicting no change", "least_change_taken_as_resolved": "4%"}, "mean coordination number": {"bar": "missed, with an error in a change of 13% (15% among films), against a bar of 10% and 69% for predicting no change", "least_change_taken_as_resolved": "17%"}}}, "atoms_in_the_cell": {"Nb": 10, "O": 69, "Ti": 22}, "density_g_per_cm3": 4.125, "youngs_modulus_gpa": 103.112, "mean_coordination": 5.469, "mean_bond_length_angstrom": 1.931, "formation_energy_ev_per_atom": -3.121, "static_dielectric_constant": 26.79, "refractive_index": 2.349, "tauc_gap_ev": 4.01, "bulk_modulus_gpa": 80.934, "shear_modulus_gpa": 40.039, "electronic_dielectric_constant": 5.195, "hse06_gap_between_levels_at_gamma_ev": 3.976, "failures": [], "structure_from_the_learned_potential": {"cubic_cell_side_angstrom": 10.737, "positions_angstrom": {"Nb": [[7.618, 10.52, 9.051], [4.989, 7.56, 0.501], [0.113, 3.398, 6.445], [8.245, 4.26, 9.57], [5.548, 0.102, 1.175], [0.666, 0.038, 5.113], [5.06, 3.915, 0.72], [4.997, 5.676, 5.475], [0.112, 10.01, 1.275], [1.242, 3.584, 0.086]], "O": [[7.113, 0.335, 2.32], [5.68, 1.701, 0.19], [0.524, 4.196, 4.455], [3.133, 7.39, 0.726], [2.122, 3.954, 6.296], [1.749, 7.179, 6.957], [10.372, 9.915, 6.659], [0.475, 3.657, 1.77], [8.817, 1.118, 9.406], [6.635, 4.755, 4.726], [5.869, 7.139, 4.479], [0.197, 1.77, 5.256], [5.643, 8.848, 1.973], [9.936, 0.767, 1.954], [8.835, 3.029, 2.775], [4.721, 1.434, 4.218], [3.387, 1.041, 9.846], [1.914, 9.446, 6.034], [2.754, 5.765, 8.693], [9.36, 8.862, 1.828], [8.908, 7.837, 5.817], [3.042, 3.645, 0.666], [5.842, 2.473, 6.221], [3.587, 8.781, 4.2], [9.223, 5.741, 4.151], [9.061, 3.478, 5.984], [0.991, 5.684, 10.46], [9.884, 3.757, 10.13], [6.029, 0.561, 8.576], [4.626, 9.579, 10.598], [4.608, 5.224, 7.243], [8.026, 7.66, 3.287], [4.273, 4.045, 4.665], [2.562, 0.954, 5.302], [4.955, 5.678, 1.156], [0.81, 1.706, 10.602], [4.74, 10.272, 6.368], [8.394, 6.066, 9.074], [5.124, 7.257, 9.385], [10.585, 5.074, 7.507], [2.53, 2.782, 3.225], [1.938, 10.042, 0.667], [4.682, 3.649, 9.449], [10.304, 5.99, 1.989], [6.945, 4.139, 0.157], [2.201, 5.532, 2.654], [4.004, 0.454, 2.04], [7.472, 1.955, 4.525], [1.307, 10.668, 3.312], [6.876, 9.543, 5.031], [3.145, 6.12, 4.889], [10.228, 10.024, 10.297], [3.749, 2.154, 7.565], [0.82, 8.128, 1.889], [7.888, 8.926, 7.975], [10.521, 7.668, 8.395], [4.48, 7.623, 6.454], [7.007, 7.217, 0.664], [9.389, 10.571, 4.375], [1.783, 3.585, 8.915], [5.566, 3.209, 2.398], [10.732, 2.11, 7.777], [7.602, 3.243, 8.153], [7.26, 9.862, 0.03], [0.617, 7.726, 4.347], [8.075, 0.58, 6.89], [7.177, 6.353, 6.687], [2.777, 8.554, 8.739], [1.348, 10.513, 8.644]], "Ti": [[8.464, 7.211, 7.629], [2.936, 1.105, 3.454], [3.16, 3.967, 7.855], [4.786, 1.845, 9.153], [3.807, 7.123, 8.122], [9.988, 7.399, 3.059], [8.443, 9.76, 5.806], [2.873, 10.053, 9.936], [4.318, 1.192, 6.036], [0.859, 6.137, 8.488], [2.377, 4.423, 4.115], [5.912, 3.006, 4.19], [5.094, 8.842, 5.171], [1.009, 8.953, 7.604], [8.552, 1.201, 3.094], [1.551, 6.566, 1.318], [7.489, 8.526, 1.689], [7.742, 6.542, 4.826], [10.711, 0.945, 9.247], [10.031, 4.326, 3.026], [7.65, 2.312, 6.492], [2.225, 7.77, 5.121]]}}, "structure_relaxed_by_dft": {"cubic_cell_side_angstrom": 10.75, "positions_angstrom": {"Nb": [[7.625, 10.527, 9.042], [4.993, 7.576, 0.506], [0.122, 3.411, 6.451], [8.259, 4.253, 9.572], [5.552, 0.11, 1.155], [0.665, 0.038, 5.113], [5.077, 3.912, 0.717], [5.019, 5.691, 5.509], [0.132, 10.024, 1.289], [1.254, 3.573, 0.105]], "O": [[7.108, 0.335, 2.316], [5.675, 1.734, 0.195], [0.526, 4.214, 4.479], [3.135, 7.389, 0.737], [2.134, 3.947, 6.301], [1.757, 7.2, 6.962], [10.386, 9.929, 6.668], [0.47, 3.691, 1.77], [8.84, 1.096, 9.409], [6.639, 4.766, 4.738], [5.854, 7.138, 4.47], [0.205, 1.771, 5.27], [5.661, 8.854, 1.966], [9.923, 0.773, 1.947], [8.867, 3.033, 2.81], [4.723, 1.446, 4.229], [3.394, 1.044, 9.853], [1.915, 9.463, 6.035], [2.743, 5.781, 8.7], [9.372, 8.884, 1.842], [8.928, 7.826, 5.82], [3.06, 3.633, 0.67], [5.848, 2.483, 6.23], [3.595, 8.787, 4.205], [9.22, 5.745, 4.162], [9.072, 3.486, 6.004], [0.994, 5.691, 10.487], [9.899, 3.756, 10.129], [6.024, 0.552, 8.591], [4.623, 9.588, 10.623], [4.602, 5.254, 7.277], [8.029, 7.658, 3.273], [4.291, 4.06, 4.682], [2.564, 0.94, 5.302], [4.963, 5.686, 1.133], [0.816, 1.708, 10.607], [4.742, 10.289, 6.37], [8.418, 6.053, 9.042], [5.118, 7.29, 9.393], [10.61, 5.077, 7.52], [2.524, 2.786, 3.254], [1.958, 10.054, 0.674], [4.68, 3.657, 9.446], [10.306, 6.011, 1.996], [6.956, 4.148, 0.147], [2.191, 5.541, 2.69], [4.012, 0.459, 2.039], [7.47, 1.954, 4.531], [1.291, 10.688, 3.303], [6.897, 9.534, 5.055], [3.154, 6.131, 4.922], [10.262, 10.027, 10.331], [3.753, 2.16, 7.574], [0.818, 8.141, 1.881], [7.921, 8.932, 7.969], [10.541, 7.681, 8.397], [4.508, 7.645, 6.467], [7.019, 7.234, 0.64], [9.399, 10.575, 4.386], [1.781, 3.605, 8.932], [5.576, 3.22, 2.403], [0.008, 2.112, 7.785], [7.605, 3.212, 8.174], [7.257, 9.882, 0.011], [0.614, 7.741, 4.351], [8.07, 0.567, 6.902], [7.144, 6.377, 6.672], [2.768, 8.561, 8.756], [1.349, 10.522, 8.651]], "Ti": [[8.472, 7.211, 7.612], [2.941, 1.11, 3.449], [3.171, 3.976, 7.89], [4.796, 1.848, 9.156], [3.814, 7.133, 8.127], [9.993, 7.421, 3.058], [8.471, 9.768, 5.832], [2.868, 10.071, 9.94], [4.317, 1.196, 6.039], [0.854, 6.141, 8.531], [2.396, 4.431, 4.166], [5.923, 3.01, 4.197], [5.11, 8.861, 5.175], [1.026, 8.953, 7.612], [8.566, 1.191, 3.097], [1.563, 6.568, 1.339], [7.504, 8.538, 1.677], [7.734, 6.554, 4.816], [10.729, 0.948, 9.242], [10.043, 4.347, 3.052], [7.66, 2.31, 6.496], [2.232, 7.783, 5.122]]}}, "run_times": ["melt and quench on the learned potential PET-MAD-S 1.6 (with VASP's single points, to correct its pressure), 6 runs (98 to 101 atoms): 5,033 to 6,999 s each on 4 vCPUs (AMD EPYC, Intel Xeon).", "r²SCAN+rVV10 relaxation in VASP, 6 runs (98 to 101 atoms): 640 to 1,915 s each on 16 vCPUs (AMD EPYC).", "r²SCAN response to a field in VASP, 4 runs (98 to 101 atoms): 1,493 to 2,691 s each on 16 vCPUs (AMD EPYC, Intel Xeon).", "r²SCAN response to a field in VASP (again, by damped steps, as the Born charges had missed their sum rule) (98 atoms): 2,204 s on 16 vCPUs (Intel Xeon).", "r²SCAN+rVV10 force constants in VASP, 4 runs (98 to 101 atoms): 825 to 1,284 s each on 16 vCPUs (AMD EPYC).", "r²SCAN+rVV10 elastic constants in VASP, 6 runs (98 to 101 atoms): 1,148 to 2,426 s each on 16 vCPUs (AMD EPYC).", "HSE06 levels in VASP, 4 runs (98 to 101 atoms): 238 to 337 s each on 16 vCPUs (AMD EPYC, Intel Xeon).", "r²SCAN optical spectrum in VASP, 4 runs (98 to 101 atoms): 577 to 1,075 s each on 16 vCPUs (AMD EPYC, Intel Xeon)."]}